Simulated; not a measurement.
{"formula": "CuZnSi4O10", "space_group": "P4/ncc", "property": "magnetic ground state among collinear orders", "method": {"name": "r²SCAN", "program": "dft", "known_error": "On insulators without a U in our tests, it told rightly whether a magnet has a net moment or is an antiferromagnet in 124 of 135, missed measured ordered moments by 0.4 μB on average, and gave an order to 9 of 22 that really have none. Its competing phases and elements may have used any of our builds. Put on one zero, their energies agreed within 0.13 meV per atom in nine of ten, but about one magnetic run in fifty ended in another state."}, "notes": ["The moments are spins alone, and a site's is that within a sphere whose radius is about 0.4 of its atom's shortest bond.", "A label such as O3 counts that element's sites, in the structure's order."], "caution": "Some of these results are doubtful; see the notes after them.", "values": {"magnetic_order": "antiferromagnetic", "kind_of_order_is_decided_in_this_method": false, "net_moment_μB_per_formula_unit": 0.0, "site_moments_μB": {"Cu": [0.71, -0.71], "O3": [0.06, -0.06]}, "list_of_orders": [{"order": "the ground state's order (spins opposed in all of the Cu–Cu pairs at 5.46 Å, none at 7.15 Å, all at 7.33 Å and none at 7.36 Å)", "energy_meV_per_magnetic_atom": -0.7}, {"order": "spins opposed in all of the Cu–Cu pairs at 5.46 Å, none at 7.15 Å, none at 7.33 Å and all at 7.36 Å", "energy_meV_per_magnetic_atom": -0.7}, {"order": "spins opposed in half of the Cu–Cu pairs at 5.46 Å, none at 7.15 Å, half at 7.33 Å and half at 7.36 Å", "energy_meV_per_magnetic_atom": -0.4}, {"order": "spins opposed in half of the Cu–Cu pairs at 5.46 Å, half at 7.15 Å, half at 7.33 Å and half at 7.36 Å", "energy_meV_per_magnetic_atom": -0.3}, {"order": "parallel spins", "energy_meV_per_magnetic_atom": 0}]}, "structure": {"origin_choice": 2, "cell": {"a": 7.152, "c": 14.722}, "sites": [["Cu", "4c", 0.25, 0.25, 0.0697], ["Zn", "4b", 0.75, 0.25, 0], ["Si", "16g", 0.0114, 0.5859, 0.1439], ["O", "8f", 0.5571, 0.4429, 0.25], ["O", "16g", 0.0022, 0.692, 0.6239], ["O", "16g", 0.0125, 0.6686, 0.4257]], "relaxed_in": "r²SCAN", "starting_structure": "a calculated one from the Alexandria database"}, "ground_state": {"method": "r²SCAN", "program": "dft", "energy_above_hull_meV_per_atom": 72}, "notes_on_the_results": {"notes": ["By their coarse meshes of k-points, the list's energies can be several meV off.", "The lowest orders that were compared lie within 1 meV per magnetic atom of each other, so in this method the crystal would order only below about 10 K, if at all, unless other pairs of spins couple more strongly.", "The magnetic order is undecided, since the lowest states are too close to rank with confidence. One of them has a net moment of 0.5 μB per formula unit, and the values are for another. Spins are opposed in all of the Cu–Cu pairs at 5.46 Å and in none at 7.15 Å. The spins form alternating (100) layers, 3.6 Å apart.", "This is the lowest state found from 13 collinear starts. The list's distances and energies, per Cu, are from rougher runs with fewer k-points, on the structure relaxed from parallel spins. With the full k-points, and relaxed only where that promised a gain, this state lies 0.7 meV per Cu below parallel spins. Relaxing this order promised next to no gain, so its structure is the one to which the parallel start relaxed. The gap depends on the order: in r²SCAN and on the same k-points, another state, with a net moment of 0.5 μB per formula unit, has a gap that is 0.22 eV narrower. The list leaves out further states, from −0.3 up.", "Without a U, the gap in r²SCAN of a compound with moments on an open d shell can be several times too narrow."]}}